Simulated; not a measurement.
{"formula": "NbNi12Al3", "space_group": "P4/mmm", "property": "orbital make-up of the electronic states", "method": {"name": "r²SCAN, with Löwdin's projections of the states", "program": "our DFT code", "known_error": "In our tests on 61 crystals, our DFT code and VASP agreed within 0.05 eV on a centre and 1 point on a share nine times in ten, but another choice of orbitals often changes a share by 10 to 60% of itself, and typically moves a centre by 0.1 eV, or by 0.3 for an early metal's d and 0.7 for a metal's p."}, "notes": ["Our DFT code projects the states on free atoms' orbitals, made orthogonal by Löwdin's method, and our own script averages over energy, so counts and shares are approximate.", "A shell's centre is the mean energy of the middle 80% of its filled states, over all its element's atoms, and its marks are the means around their 10% and 90% points. Its count includes its share of the bonds, so a formally empty shell has one too.", "Energies are from the Fermi level, and states are counted down to −12 eV, or −17 for Nb 4d and Al 3p. A shell may have gaps between its marks, so its centre is a mean and needn't be a level. Weight in a distant band can pull a mark far out, and the centre too.", "Densities of states are of both spins, and are converged to about 5%, except beside narrow peaks and in dips. Those at the Fermi level are averaged over about 0.1 eV, so beside a steep edge they take in its tail.", "The rest of the states lies in shells that aren't named, such as most elements' outer s, or in no orbital, as between the atoms. Most metals' empty p shells aren't projected on, so their neighbours' counts and shares take in part of that weight."], "caution": "The crystal's structure or ground state is in some doubt; see the notes after the results.", "values": {"filled_shells": {"Nb 4d": {"electrons_per_atom": 4.4, "centre_eV": -3.6, "lower_mark_eV": -5.4, "upper_mark_eV": -1.3}, "Ni 3d": {"electrons_per_atom": 8.9, "centre_eV": -2.07, "lower_mark_eV": -3.9, "upper_mark_eV": -0.7}, "Al 3p": {"electrons_per_atom": 2.4, "centre_eV": -4.3, "lower_mark_eV": -7.3, "upper_mark_eV": -1.7}}, "states_at_the_fermi_level_per_eV_per_atom": 0.48, "mean_states_per_eV_per_atom_in_ranges_from_the_fermi_level": {"−1.5 to 0 eV": 1.75, "−0.3 to 0 eV": 0.6, "0 to 0.3 eV": 0.39, "0 to 1.5 eV": 0.55}, "shares_at_the_fermi_level_percent": {"Ni 3d": 84, "Al 3p": 5, "Nb 4d": 3, "the rest": 9}, "states_at_the_fermi_level_per_eV_per_atom_of_its_element": {"Nb 4d": 0.23, "Ni 3d": 0.54, "Al 3p": 0.12}}, "structure": {"cell": {"a": 3.567, "c": 14.105}, "sites": [["Nb", "1a", 0, 0, 0], ["Ni", "1c", 0.5, 0.5, 0], ["Ni", "1d", 0.5, 0.5, 0.5], ["Ni", "2h", 0.5, 0.5, 0.2533], ["Ni", "4i", 0, 0.5, 0.1294], ["Ni", "4i", 0, 0.5, 0.3771], ["Al", "1b", 0, 0, 0.5], ["Al", "2g", 0, 0, 0.2557]], "relaxed_in": "r²SCAN", "starting_structure": "a calculated one, made by putting other elements into a structure from the Materials Project or the Crystallography Open Database and relaxing it with the learned potential PET-OMat"}, "ground_state": {"method": "r²SCAN", "program": "our DFT code", "energy_above_hull_meV_per_atom": 1, "magnetic_order": "ferromagnetic", "kind_of_order_is_decided_in_this_method": false}, "notes_on_the_results": {"notes": ["Within 1.5 eV of the Fermi level the density of states, per eV and atom and averaged over about 0.1 eV, is highest (2.80) at −1.25 eV. Within 1.5 eV of the Fermi level it is lowest (0.21) at +0.45 eV.", "The remaining notes are on the crystal's structure and ground state.", "The magnetic order is undecided, since the lowest states are too close to rank with confidence. DFT often gives a metal weak moments that the real one lacks, so this one's may not be real."]}, "run_times": {"this_property": ["Our DFT code, r²SCAN single point with density of states (16 atoms, 300 k-points, 1,620-point k-mesh for the density of states, spin-polarised): 59 s on 16 vCPUs (AMD EPYC)."]}}